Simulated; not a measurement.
{"material": "amorphous Si₀.₉P₀.₁O₂.₀₅ on 4H-SiC", "family": "amorphous insulators on GaN and silicon carbide", "design": {"channel": "4H-SiC", "host": "Si", "guest": "P", "share": 0.1, "nitrogen": 0}, "what": "one periodic stack of amorphous Si₀.₉P₀.₁O₂.₀₅ and 4H-SiC(0001), with two interfaces", "formula": "C120H24O84P4Si151", "method": "Quenched from the melt with the learned potential PET-MAD, and partly relaxed in r²SCAN with the channel's inner planes held. The barriers use this stack's line-up, HSE06 edges for the channel, and dielectric-dependent PBE0 edges for the vibrating glass. The channel is two mirrored halves, whose backs are capped with hydrogen and face each other across a gap.", "check_against_measurements": {"summary": "Barriers for holes were compared with 18 photoemission values from three groups, mostly of simple oxides on GaN. A change of insulator within one group's values was 0.63 eV off, against 1.03 eV for predicting no change, but among the metal oxides alone it was hardly better than predicting no change. Barriers for electrons failed the same check (1.6 eV off, no better than no change), and oxynitrides, the interface's own dipole and the other properties are unchecked.", "properties": {"barrier for holes": {"bar": "missed, with an error in a change of 0.63 eV, where 0.5 was allowed and predicting no change gives 1.03", "least_change_taken_as_resolved": "0.65 eV"}}, "failed": {"barrier for electrons": "an error in a change of 1.63 eV, against a bar of 0.50 and 1.60 for predicting no change"}}, "known_limit": "Against 12 measured cases on GaN and SiC, ten of this method's conduction edges were within about 0.8 eV, as often high as low. MgO's was about 3 eV too low, and that of an oxide of Al and Ti 1.5 eV too high. So a change in the barrier for electrons between insulators was no better than predicting none.", "caveats": ["By our own rule, a cell is partly crystallised if its cations' strongest Bragg peak is over half a perfect crystal's. Glassy ones have 0.15 to 0.4 of it, and some lie between.", "The hybrid's gaps of these glasses can miss those of real films by about 2 eV either way. Silica's is 9.9 eV against a measured 8.9 (Afanas'ev and Stesmans, 2000), and MgO's barriers on GaN are 2.3 eV for holes and 0.1 for electrons, against a measured 1.2 and 2.8 (Supardan and colleagues, 2019)."], "against_photoemission": "This very pair wasn't compared. In the check's SiO₂ on 4H-SiC, the insulator's conduction edge over the channel's valence edge is 0.13 eV above one group's measured value, and the barrier for holes is 0.88 eV above one group's measured value. This design may miss by another amount.", "quench_ps": 13.8, "partly_crystallised": false, "strongest_bragg_peak_of_the_cations": 0.211, "barriers_ev": {"electrons": 3.174, "holes": 3.408}, "r2scan_gap_at_one_k_point_ev": 1.162, "largest_force_left_ev_angstrom": 0.034, "structure_from_learned_potential": {"lattice_angstrom": [[9.228, 5.328, 0.0], [-9.228, 5.328, 0.0], [0.0, 0.0, 46.064]], "sites_fractional": [["Si", 0.0084, 0.5, 0.5969], ["Si", 0.1643, 0.8489, 0.5976], ["Si", 0.9929, 0.0004, 0.5952], ["Si", 0.1587, 0.3254, 0.5935], ["Si", 0.3295, 0.6655, 0.5975], ["Si", 0.3374, 0.1712, 0.5933], ["Si", 0.5036, 0.5019, 0.5952], ["Si", 0.6644, 0.8368, 0.5957], ["Si", 0.4968, 0.0011, 0.5941], ["Si", 0.6686, 0.3318, 0.5935], ["Si", 0.8227, 0.6618, 0.5953], ["Si", 0.8293, 0.1667, 0.5926], ["C", 0.1672, 0.6752, 0.5841], ["C", 0.3315, 0.0018, 0.5807], ["C", 0.1647, 0.1627, 0.5808], ["C", 0.3302, 0.4977, 0.5833], ["C", 0.4956, 0.8312, 0.5826], ["C", 0.5032, 0.3366, 0.5806], ["C", 0.6637, 0.67, 0.5809], ["C", 0.8293, 0.9995, 0.5804], ["C", 0.6634, 0.1644, 0.5799], ["C", 0.8377, 0.5014, 0.5827], ["C", 0.9923, 0.832, 0.5831], ["C", 0.9979, 0.3338, 0.5799], ["Si", 0.1669, 0.6689, 0.5416], ["Si", 0.3326, 0.9996, 0.5401], ["Si", 0.166, 0.1656, 0.54], ["Si", 0.3328, 0.4999, 0.541], ["Si", 0.4988, 0.8323, 0.5408], ["Si", 0.5006, 0.334, 0.5399], ["Si", 0.6663, 0.6677, 0.5402], ["Si", 0.8326, 0.9993, 0.5399], ["Si", 0.666, 0.1661, 0.5395], ["Si", 0.835, 0.5006, 0.5408], ["Si", 0.9986, 0.8329, 0.541], ["Si", 0.9996, 0.3339, 0.5397], ["C", 0.1667, 0.5, 0.5267], ["C", 0.3333, 0.8333, 0.5267], ["C", 0.1667, 1.0, 0.5267], ["C", 0.3333, 0.3333, 0.5267], ["C", 0.5, 0.6667, 0.5267], ["C", 0.5, 0.1667, 0.5267], ["C", 0.6667, 0.5, 0.5267], ["C", 0.8333, 0.8333, 0.5267], ["C", 0.6667, 1.0, 0.5267], ["C", 0.8333, 0.3333, 0.5267], ["C", 0.0, 0.6667, 0.5267], ["C", 0.0, 0.1667, 0.5267], ["Si", 0.1667, 0.5, 0.4856], ["Si", 0.3333, 0.8333, 0.4856], ["Si", 0.1667, 1.0, 0.4856], ["Si", 0.3333, 0.3333, 0.4856], ["Si", 0.5, 0.6667, 0.4856], ["Si", 0.5, 0.1667, 0.4856], ["Si", 0.6667, 0.5, 0.4856], ["Si", 0.8333, 0.8333, 0.4856], ["Si", 0.6667, 1.0, 0.4856], ["Si", 0.8333, 0.3333, 0.4856], ["Si", 0.0, 0.6667, 0.4856], ["Si", 0.0, 0.1667, 0.4856], ["C", 0.1667, 0.6667, 0.4719], ["C", 0.3333, 0.0, 0.4719], ["C", 0.1667, 0.1667, 0.4719], ["C", 0.3333, 0.5, 0.4719], ["C", 0.5, 0.8333, 0.4719], ["C", 0.5, 0.3333, 0.4719], ["C", 0.6667, 0.6667, 0.4719], ["C", 0.8333, 0.0, 0.4719], ["C", 0.6667, 0.1667, 0.4719], ["C", 0.8333, 0.5, 0.4719], ["C", 0.0, 0.8333, 0.4719], ["C", 0.0, 0.3333, 0.4719], ["Si", 0.1667, 0.6667, 0.4309], ["Si", 0.3333, 0.0, 0.4309], ["Si", 0.1667, 0.1667, 0.4309], ["Si", 0.3333, 0.5, 0.4309], ["Si", 0.5, 0.8333, 0.4309], ["Si", 0.5, 0.3333, 0.4309], ["Si", 0.6667, 0.6667, 0.4309], ["Si", 0.8333, 0.0, 0.4309], ["Si", 0.6667, 0.1667, 0.4309], ["Si", 0.8333, 0.5, 0.4309], ["Si", 0.0, 0.8333, 0.4309], ["Si", 0.0, 0.3333, 0.4309], ["C", 1.0, 0.5, 0.4174], ["C", 0.1667, 0.8333, 0.4174], ["C", 0.0, 0.0, 0.4174], ["C", 0.1667, 0.3333, 0.4174], ["C", 0.3333, 0.6667, 0.4174], ["C", 0.3333, 0.1667, 0.4174], ["C", 0.5, 0.5, 0.4174], ["C", 0.6667, 0.8333, 0.4174], ["C", 0.5, 1.0, 0.4174], ["C", 0.6667, 0.3333, 0.4174], ["C", 0.8333, 0.6667, 0.4174], ["C", 0.8333, 0.1667, 0.4174], ["Si", 1.0, 0.5, 0.3763], ["Si", 0.1667, 0.8333, 0.3763], ["Si", 0.0, 0.0, 0.3763], ["Si", 0.1667, 0.3333, 0.3763], ["Si", 0.3333, 0.6667, 0.3763], ["Si", 0.3333, 0.1667, 0.3763], ["Si", 0.5, 0.5, 0.3763], ["Si", 0.6667, 0.8333, 0.3763], ["Si", 0.5, 1.0, 0.3763], ["Si", 0.6667, 0.3333, 0.3763], ["Si", 0.8333, 0.6667, 0.3763], ["Si", 0.8333, 0.1667, 0.3763], ["C", 0.1667, 0.6667, 0.3626], ["C", 0.3333, 0.0, 0.3626], ["C", 0.1667, 0.1667, 0.3626], ["C", 0.3333, 0.5, 0.3626], ["C", 0.5, 0.8333, 0.3626], ["C", 0.5, 0.3333, 0.3626], ["C", 0.6667, 0.6667, 0.3626], ["C", 0.8333, 0.0, 0.3626], ["C", 0.6667, 0.1667, 0.3626], ["C", 0.8333, 0.5, 0.3626], ["C", 0.0, 0.8333, 0.3626], ["C", 0.0, 0.3333, 0.3626], ["H", 0.1667, 0.6667, 0.3394], ["H", 0.3333, 0.0, 0.3394], ["H", 0.1667, 0.1667, 0.3394], ["H", 0.3333, 0.5, 0.3394], ["H", 0.5, 0.8333, 0.3394], ["H", 0.5, 0.3333, 0.3394], ["H", 0.6667, 0.6667, 0.3394], ["H", 0.8333, 0.0, 0.3394], ["H", 0.6667, 0.1667, 0.3394], ["H", 0.8333, 0.5, 0.3394], ["H", 0.0, 0.8333, 0.3394], ["H", 0.0, 0.3333, 0.3394], ["Si", 0.9961, 0.4965, 0.0002], ["Si", 0.1568, 0.8285, 0.0012], ["Si", 0.9995, 0.005, 0.0014], ["Si", 0.1711, 0.3438, 0.998], ["Si", 0.333, 0.6837, 0.9993], ["Si", 0.3446, 0.1757, 0.9976], ["Si", 0.504, 0.5025, 0.0006], ["Si", 0.6602, 0.8304, 0.0013], ["Si", 0.5022, 0.0052, 0.9993], ["Si", 0.6737, 0.3424, 1.0], ["Si", 0.833, 0.6773, 0.0029], ["Si", 0.8365, 0.166, 0.9998], ["C", 0.1614, 0.6643, 0.0142], ["C", 0.3311, 0.0012, 0.0115], ["C", 0.1734, 0.1752, 0.0111], ["C", 0.3365, 0.5102, 0.0111], ["C", 0.5002, 0.8401, 0.0146], ["C", 0.5045, 0.3363, 0.0141], ["C", 0.664, 0.6678, 0.0152], ["C", 0.8303, 0.999, 0.0143], ["C", 0.6705, 0.1721, 0.0122], ["C", 0.8361, 0.5075, 0.014], ["C", 0.0004, 0.8409, 0.0157], ["C", 0.0021, 0.3334, 0.0134], ["Si", 0.1656, 0.6658, 0.0549], ["Si", 0.3329, 0.0006, 0.0539], ["Si", 0.1686, 0.1688, 0.0538], ["Si", 0.3335, 0.502, 0.0538], ["Si", 0.4998, 0.8345, 0.055], ["Si", 0.5008, 0.3334, 0.0548], ["Si", 0.6659, 0.6665, 0.0555], ["Si", 0.8324, 0.9997, 0.055], ["Si", 0.6673, 0.1674, 0.0542], ["Si", 0.8339, 0.5012, 0.0549], ["Si", 0.0003, 0.8348, 0.0557], ["Si", 0.0008, 0.3332, 0.0545], ["C", 0.1667, 0.5, 0.0682], ["C", 0.3333, 0.8333, 0.0682], ["C", 0.1667, 1.0, 0.0682], ["C", 0.3333, 0.3333, 0.0682], ["C", 0.5, 0.6667, 0.0682], ["C", 0.5, 0.1667, 0.0682], ["C", 0.6667, 0.5, 0.0682], ["C", 0.8333, 0.8333, 0.0682], ["C", 0.6667, 1.0, 0.0682], ["C", 0.8333, 0.3333, 0.0682], ["C", 0.0, 0.6667, 0.0682], ["C", 0.0, 0.1667, 0.0682], ["Si", 0.1667, 0.5, 0.1093], ["Si", 0.3333, 0.8333, 0.1093], ["Si", 0.1667, 1.0, 0.1093], ["Si", 0.3333, 0.3333, 0.1093], ["Si", 0.5, 0.6667, 0.1093], ["Si", 0.5, 0.1667, 0.1093], ["Si", 0.6667, 0.5, 0.1093], ["Si", 0.8333, 0.8333, 0.1093], ["Si", 0.6667, 1.0, 0.1093], ["Si", 0.8333, 0.3333, 0.1093], ["Si", 0.0, 0.6667, 0.1093], ["Si", 0.0, 0.1667, 0.1093], ["C", 0.1667, 0.6667, 0.123], ["C", 0.3333, 0.0, 0.123], ["C", 0.1667, 0.1667, 0.123], ["C", 0.3333, 0.5, 0.123], ["C", 0.5, 0.8333, 0.123], ["C", 0.5, 0.3333, 0.123], ["C", 0.6667, 0.6667, 0.123], ["C", 0.8333, 0.0, 0.123], ["C", 0.6667, 0.1667, 0.123], ["C", 0.8333, 0.5, 0.123], ["C", 0.0, 0.8333, 0.123], ["C", 0.0, 0.3333, 0.123], ["Si", 0.1667, 0.6667, 0.164], ["Si", 0.3333, 0.0, 0.164], ["Si", 0.1667, 0.1667, 0.164], ["Si", 0.3333, 0.5, 0.164], ["Si", 0.5, 0.8333, 0.164], ["Si", 0.5, 0.3333, 0.164], ["Si", 0.6667, 0.6667, 0.164], ["Si", 0.8333, 0.0, 0.164], ["Si", 0.6667, 0.1667, 0.164], ["Si", 0.8333, 0.5, 0.164], ["Si", 0.0, 0.8333, 0.164], ["Si", 0.0, 0.3333, 0.164], ["C", 1.0, 0.5, 0.1775], ["C", 0.1667, 0.8333, 0.1775], ["C", 0.0, 0.0, 0.1775], ["C", 0.1667, 0.3333, 0.1775], ["C", 0.3333, 0.6667, 0.1775], ["C", 0.3333, 0.1667, 0.1775], ["C", 0.5, 0.5, 0.1775], ["C", 0.6667, 0.8333, 0.1775], ["C", 0.5, 1.0, 0.1775], ["C", 0.6667, 0.3333, 0.1775], ["C", 0.8333, 0.6667, 0.1775], ["C", 0.8333, 0.1667, 0.1775], ["Si", 1.0, 0.5, 0.2186], ["Si", 0.1667, 0.8333, 0.2186], ["Si", 0.0, 0.0, 0.2186], ["Si", 0.1667, 0.3333, 0.2186], ["Si", 0.3333, 0.6667, 0.2186], ["Si", 0.3333, 0.1667, 0.2186], ["Si", 0.5, 0.5, 0.2186], ["Si", 0.6667, 0.8333, 0.2186], ["Si", 0.5, 1.0, 0.2186], ["Si", 0.6667, 0.3333, 0.2186], ["Si", 0.8333, 0.6667, 0.2186], ["Si", 0.8333, 0.1667, 0.2186], ["C", 0.1667, 0.6667, 0.2323], ["C", 0.3333, 0.0, 0.2323], ["C", 0.1667, 0.1667, 0.2323], ["C", 0.3333, 0.5, 0.2323], ["C", 0.5, 0.8333, 0.2323], ["C", 0.5, 0.3333, 0.2323], ["C", 0.6667, 0.6667, 0.2323], ["C", 0.8333, 0.0, 0.2323], ["C", 0.6667, 0.1667, 0.2323], ["C", 0.8333, 0.5, 0.2323], ["C", 0.0, 0.8333, 0.2323], ["C", 0.0, 0.3333, 0.2323], ["H", 0.1667, 0.6667, 0.2556], ["H", 0.3333, 0.0, 0.2556], ["H", 0.1667, 0.1667, 0.2556], ["H", 0.3333, 0.5, 0.2556], ["H", 0.5, 0.8333, 0.2556], ["H", 0.5, 0.3333, 0.2556], ["H", 0.6667, 0.6667, 0.2556], ["H", 0.8333, 0.0, 0.2556], ["H", 0.6667, 0.1667, 0.2556], ["H", 0.8333, 0.5, 0.2556], ["H", 0.0, 0.8333, 0.2556], ["H", 0.0, 0.3333, 0.2556], ["O", 0.8362, 0.1625, 0.6281], ["O", 0.4314, 0.5717, 0.7352], ["O", 0.3767, 0.8047, 0.7467], ["Si", 0.1848, 0.5328, 0.6545], ["O", 0.8045, 0.6259, 0.8776], ["O", 0.1494, 0.4066, 0.906], ["O", 0.6819, 0.319, 0.6278], ["Si", 0.469, 0.3585, 0.9423], ["O", 0.9632, 0.3672, 0.7183], ["Si", 0.9744, 0.1615, 0.643], ["O", 0.6175, 0.4307, 0.6688], ["O", 0.7798, 0.9548, 0.9241], ["Si", 0.9074, 0.0669, 0.9441], ["Si", 0.9775, 0.2256, 0.7115], ["O", 0.9703, 0.463, 0.9651], ["O", 0.4419, 0.0863, 0.7547], ["O", 0.6041, 0.448, 0.8267], ["Si", 0.6313, 0.8094, 0.9314], ["O", 0.3744, 0.9846, 0.8363], ["Si", 0.4707, 0.2236, 0.7755], ["O", 0.3389, 0.0037, 0.6741], ["O", 0.9984, 0.6836, 0.8311], ["O", 0.3608, 0.4893, 0.8285], ["P", 0.2559, 0.4296, 0.9319], ["O", 0.012, 0.6242, 0.7733], ["Si", 0.0398, 0.2466, 0.8915], ["O", 0.3226, 0.7378, 0.9665], ["O", 0.6327, 0.8048, 0.9668], ["O", 0.6661, 0.8502, 0.6314], ["O", 0.7962, 0.3245, 0.9147], ["O", 0.7954, 0.6775, 0.6781], ["Si", 0.4027, 0.8679, 0.9425], ["O", 0.2433, 0.4331, 0.671], ["Si", 0.6929, 0.3562, 0.8237], ["O", 0.867, 0.8243, 0.7271], ["O", 0.7876, 0.6423, 0.6305], ["O", 0.3241, 0.3338, 0.9237], ["O", 0.5671, 0.65, 0.6696], ["O", 0.1424, 0.264, 0.7172], ["O", 0.9576, 0.5001, 0.8737], ["O", 0.421, 0.6588, 0.7855], ["O", 0.4953, 0.0078, 0.629], ["O", 0.501, 0.8728, 0.6742], ["O", 0.6938, 0.3619, 0.9641], ["O", 0.5249, 0.5312, 0.8728], ["Si", 0.6527, 0.5667, 0.8957], ["Si", 0.2686, 0.0075, 0.8135], ["O", 0.0322, 0.8753, 0.923], ["O", 0.1998, 0.148, 0.6721], ["O", 0.6041, 0.2505, 0.7967], ["Si", 0.488, 0.0115, 0.664], ["O", 0.1135, 0.1942, 0.8663], ["P", 0.4834, 0.9248, 0.8289], ["O", 0.3658, 0.267, 0.8538], ["O", 0.5018, 0.0067, 0.9637], ["O", 0.3515, 0.1768, 0.6286], ["O", 0.8512, 0.1558, 0.9644], ["O", 0.1298, 0.5881, 0.6823], ["O", 0.6177, 0.999, 0.8451], ["O", 0.3193, 0.6503, 0.6337], ["Si", 0.4674, 0.4417, 0.8432], ["Si", 0.4678, 0.7183, 0.7527], ["O", 0.3924, 0.7571, 0.835], ["O", 0.2363, 0.8933, 0.7875], ["Si", 0.7777, 0.9112, 0.7235], ["O", 0.3876, 0.207, 0.9621], ["O", 0.2986, 0.9021, 0.9221], ["O", 0.6128, 0.1687, 0.676], ["O", 0.6552, 0.687, 0.9168], ["P", 0.2187, 0.1383, 0.8615], ["O", 0.5072, 0.844, 0.9209], ["Si", 0.6165, 0.8213, 0.6654], ["O", 0.0461, 0.4889, 0.6313], ["Si", 0.495, 0.4613, 0.7311], ["O", 0.6925, 0.2987, 0.8576], ["O", 0.3331, 0.1635, 0.798], ["O", 0.8589, 0.4269, 0.8147], ["O", 0.9379, 0.6133, 0.7155], ["O", 0.8349, 0.7083, 0.968], ["O", 0.1567, 0.0235, 0.837], ["Si", 0.2522, 0.0536, 0.6523], ["O", 0.902, 0.2358, 0.8759], ["O", 0.4751, 0.3579, 0.759], ["O", 0.8703, 0.0839, 0.7306], ["O", 0.7412, 0.9068, 0.6892], ["O", 0.5932, 0.4188, 0.9166], ["Si", 0.9699, 0.7467, 0.9467], ["O", 0.5156, 0.4885, 0.9657], ["Si", 0.8206, 0.6667, 0.7125], ["Si", 0.9734, 0.5012, 0.6989], ["O", 0.9799, 0.0185, 0.6309], ["O", 0.9848, 0.0064, 0.9661], ["O", 0.8511, 0.4181, 0.6743], ["O", 0.6357, 0.8364, 0.7448], ["O", 0.4975, 0.9418, 0.7947], ["Si", 0.0089, 0.5765, 0.8049], ["O", 0.3643, 0.5816, 0.9346], ["O", 0.1514, 0.5507, 0.8134], ["O", 0.956, 0.1862, 0.6766], ["O", 0.9042, 0.5941, 0.9294], ["O", 0.1112, 0.795, 0.9671], ["Si", 0.2502, 0.3038, 0.6894], ["O", 0.1056, 0.7806, 0.8797], ["O", 0.123, 0.2922, 0.6282], ["O", 0.6674, 0.5503, 0.727], ["O", 0.4067, 0.3592, 0.704], ["O", 0.1631, 0.9031, 0.6319], ["O", 0.2361, 0.0665, 0.8889], ["P", 0.6613, 0.5834, 0.6552], ["Si", 0.1714, 0.9031, 0.9037], ["Si", 0.3225, 0.6091, 0.8146], ["O", 0.5279, 0.5067, 0.6299], ["Si", 0.8374, 0.4305, 0.9425], ["O", 0.17, 0.3574, 0.9614], ["Si", 0.8281, 0.337, 0.8794], ["Si", 0.691, 0.3299, 0.6623], ["O", 0.0248, 0.1529, 0.9194], ["Si", 0.9612, 0.6487, 0.865], ["Si", 0.382, 0.9255, 0.7686]]}, "structure_after_r2scan": {"lattice_angstrom": [[9.228, 5.328, 0.0], [-9.228, 5.328, 0.0], [0.0, 0.0, 46.064]], "sites_fractional": [["Si", 0.0082, 0.4977, 0.5968], ["Si", 0.1645, 0.8454, 0.5972], ["Si", 0.9935, 0.9984, 0.5949], ["Si", 0.1591, 0.3235, 0.5935], ["Si", 0.3296, 0.6626, 0.5975], ["Si", 0.3374, 0.1684, 0.5933], ["Si", 0.5038, 0.4993, 0.5952], ["Si", 0.6646, 0.8346, 0.5956], ["Si", 0.497, 0.9986, 0.5939], ["Si", 0.6694, 0.3298, 0.5935], ["Si", 0.8231, 0.6599, 0.5953], ["Si", 0.8299, 0.1649, 0.5926], ["C", 0.1675, 0.6729, 0.584], ["C", 0.332, 0.9997, 0.5806], ["C", 0.1656, 0.1614, 0.5807], ["C", 0.3306, 0.4955, 0.5832], ["C", 0.4958, 0.8292, 0.5826], ["C", 0.5033, 0.3342, 0.5807], ["C", 0.6639, 0.6682, 0.5809], ["C", 0.8294, 0.9976, 0.5804], ["C", 0.6637, 0.1625, 0.58], ["C", 0.8378, 0.4998, 0.5826], ["C", 0.9925, 0.8298, 0.583], ["C", 0.9981, 0.332, 0.5798], ["Si", 0.1669, 0.6686, 0.5416], ["Si", 0.3327, 0.9993, 0.5401], ["Si", 0.1662, 0.1654, 0.5401], ["Si", 0.333, 0.4993, 0.5411], ["Si", 0.4988, 0.8318, 0.5409], ["Si", 0.5006, 0.3335, 0.5401], ["Si", 0.6663, 0.6674, 0.5403], ["Si", 0.8324, 0.9989, 0.54], ["Si", 0.666, 0.1657, 0.5396], ["Si", 0.8351, 0.5003, 0.5409], ["Si", 0.9984, 0.8324, 0.541], ["Si", 0.9995, 0.3335, 0.5398], ["C", 0.1667, 0.5, 0.5267], ["C", 0.3333, 0.8333, 0.5267], ["C", 0.1667, 1.0, 0.5267], ["C", 0.3333, 0.3333, 0.5267], ["C", 0.5, 0.6667, 0.5267], ["C", 0.5, 0.1667, 0.5267], ["C", 0.6667, 0.5, 0.5267], ["C", 0.8333, 0.8333, 0.5267], ["C", 0.6667, 1.0, 0.5267], ["C", 0.8333, 0.3333, 0.5267], ["C", 0.0, 0.6667, 0.5267], ["C", 0.0, 0.1667, 0.5267], ["Si", 0.1667, 0.5, 0.4856], ["Si", 0.3333, 0.8333, 0.4856], ["Si", 0.1667, 1.0, 0.4856], ["Si", 0.3333, 0.3333, 0.4856], ["Si", 0.5, 0.6667, 0.4856], ["Si", 0.5, 0.1667, 0.4856], ["Si", 0.6667, 0.5, 0.4856], ["Si", 0.8333, 0.8333, 0.4856], ["Si", 0.6667, 1.0, 0.4856], ["Si", 0.8333, 0.3333, 0.4856], ["Si", 0.0, 0.6667, 0.4856], ["Si", 0.0, 0.1667, 0.4856], ["C", 0.1667, 0.6667, 0.4719], ["C", 0.3333, 0.0, 0.4719], ["C", 0.1667, 0.1667, 0.4719], ["C", 0.3333, 0.5, 0.4719], ["C", 0.5, 0.8333, 0.4719], ["C", 0.5, 0.3333, 0.4719], ["C", 0.6667, 0.6667, 0.4719], ["C", 0.8333, 0.0, 0.4719], ["C", 0.6667, 0.1667, 0.4719], ["C", 0.8333, 0.5, 0.4719], ["C", 0.0, 0.8333, 0.4719], ["C", 0.0, 0.3333, 0.4719], ["Si", 0.1667, 0.6667, 0.4309], ["Si", 0.3333, 0.0, 0.4309], ["Si", 0.1667, 0.1667, 0.4309], ["Si", 0.3333, 0.5, 0.4309], ["Si", 0.5, 0.8333, 0.4309], ["Si", 0.5, 0.3333, 0.4309], ["Si", 0.6667, 0.6667, 0.4309], ["Si", 0.8333, 0.0, 0.4309], ["Si", 0.6667, 0.1667, 0.4309], ["Si", 0.8333, 0.5, 0.4309], ["Si", 0.0, 0.8333, 0.4309], ["Si", 0.0, 0.3333, 0.4309], ["C", 1.0, 0.5, 0.4174], ["C", 0.1667, 0.8333, 0.4174], ["C", 0.0, 0.0, 0.4174], ["C", 0.1667, 0.3333, 0.4174], ["C", 0.3333, 0.6667, 0.4174], ["C", 0.3333, 0.1667, 0.4174], ["C", 0.5, 0.5, 0.4174], ["C", 0.6667, 0.8333, 0.4174], ["C", 0.5, 1.0, 0.4174], ["C", 0.6667, 0.3333, 0.4174], ["C", 0.8333, 0.6667, 0.4174], ["C", 0.8333, 0.1667, 0.4174], ["Si", 1.0, 0.5, 0.3763], ["Si", 0.1667, 0.8333, 0.3763], ["Si", 0.0, 0.0, 0.3763], ["Si", 0.1667, 0.3333, 0.3763], ["Si", 0.3333, 0.6667, 0.3763], ["Si", 0.3333, 0.1667, 0.3763], ["Si", 0.5, 0.5, 0.3763], ["Si", 0.6667, 0.8333, 0.3763], ["Si", 0.5, 1.0, 0.3763], ["Si", 0.6667, 0.3333, 0.3763], ["Si", 0.8333, 0.6667, 0.3763], ["Si", 0.8333, 0.1667, 0.3763], ["C", 0.1667, 0.6667, 0.3626], ["C", 0.3333, 0.0, 0.3626], ["C", 0.1667, 0.1667, 0.3626], ["C", 0.3333, 0.5, 0.3626], ["C", 0.5, 0.8333, 0.3626], ["C", 0.5, 0.3333, 0.3626], ["C", 0.6667, 0.6667, 0.3626], ["C", 0.8333, 0.0, 0.3626], ["C", 0.6667, 0.1667, 0.3626], ["C", 0.8333, 0.5, 0.3626], ["C", 0.0, 0.8333, 0.3626], ["C", 0.0, 0.3333, 0.3626], ["H", 0.1667, 0.6667, 0.3394], ["H", 0.3333, 0.0, 0.3394], ["H", 0.1667, 0.1667, 0.3394], ["H", 0.3333, 0.5, 0.3394], ["H", 0.5, 0.8333, 0.3394], ["H", 0.5, 0.3333, 0.3394], ["H", 0.6667, 0.6667, 0.3394], ["H", 0.8333, 0.0, 0.3394], ["H", 0.6667, 0.1667, 0.3394], ["H", 0.8333, 0.5, 0.3394], ["H", 0.0, 0.8333, 0.3394], ["H", 0.0, 0.3333, 0.3394], ["Si", 0.9968, 0.4941, 0.0003], ["Si", 0.1572, 0.8258, 0.0011], ["Si", 0.9998, 0.0018, 0.0013], ["Si", 0.1716, 0.341, 0.9978], ["Si", 0.3335, 0.6797, 0.9994], ["Si", 0.345, 0.173, 0.9977], ["Si", 0.5044, 0.5002, 0.0005], ["Si", 0.6609, 0.8279, 0.001], ["Si", 0.5021, 0.0017, 0.9991], ["Si", 0.6739, 0.3393, 1.0], ["Si", 0.8331, 0.6741, 0.0025], ["Si", 0.8377, 0.1636, 0.9995], ["C", 0.1624, 0.6624, 0.0142], ["C", 0.3315, 0.9989, 0.0114], ["C", 0.1734, 0.1726, 0.0109], ["C", 0.3369, 0.5075, 0.0112], ["C", 0.501, 0.8376, 0.0144], ["C", 0.505, 0.3344, 0.0141], ["C", 0.6646, 0.6658, 0.015], ["C", 0.8307, 0.9968, 0.0141], ["C", 0.6708, 0.1693, 0.012], ["C", 0.8363, 0.5051, 0.0139], ["C", 0.0007, 0.8382, 0.0155], ["C", 0.0029, 0.3314, 0.0133], ["Si", 0.1656, 0.6652, 0.0548], ["Si", 0.3327, 0.9999, 0.0538], ["Si", 0.1685, 0.1682, 0.0537], ["Si", 0.3336, 0.5016, 0.0537], ["Si", 0.5, 0.8341, 0.0548], ["Si", 0.501, 0.3332, 0.0547], ["Si", 0.6659, 0.6662, 0.0553], ["Si", 0.8322, 0.9991, 0.0548], ["Si", 0.6674, 0.1667, 0.054], ["Si", 0.8338, 0.5009, 0.0548], ["Si", 0.0002, 0.8343, 0.0555], ["Si", 0.001, 0.3328, 0.0544], ["C", 0.1667, 0.5, 0.0682], ["C", 0.3333, 0.8333, 0.0682], ["C", 0.1667, 1.0, 0.0682], ["C", 0.3333, 0.3333, 0.0682], ["C", 0.5, 0.6667, 0.0682], ["C", 0.5, 0.1667, 0.0682], ["C", 0.6667, 0.5, 0.0682], ["C", 0.8333, 0.8333, 0.0682], ["C", 0.6667, 1.0, 0.0682], ["C", 0.8333, 0.3333, 0.0682], ["C", 0.0, 0.6667, 0.0682], ["C", 0.0, 0.1667, 0.0682], ["Si", 0.1667, 0.5, 0.1093], ["Si", 0.3333, 0.8333, 0.1093], ["Si", 0.1667, 1.0, 0.1093], ["Si", 0.3333, 0.3333, 0.1093], ["Si", 0.5, 0.6667, 0.1093], ["Si", 0.5, 0.1667, 0.1093], ["Si", 0.6667, 0.5, 0.1093], ["Si", 0.8333, 0.8333, 0.1093], ["Si", 0.6667, 1.0, 0.1093], ["Si", 0.8333, 0.3333, 0.1093], ["Si", 0.0, 0.6667, 0.1093], ["Si", 0.0, 0.1667, 0.1093], ["C", 0.1667, 0.6667, 0.123], ["C", 0.3333, 0.0, 0.123], ["C", 0.1667, 0.1667, 0.123], ["C", 0.3333, 0.5, 0.123], ["C", 0.5, 0.8333, 0.123], ["C", 0.5, 0.3333, 0.123], ["C", 0.6667, 0.6667, 0.123], ["C", 0.8333, 0.0, 0.123], ["C", 0.6667, 0.1667, 0.123], ["C", 0.8333, 0.5, 0.123], ["C", 0.0, 0.8333, 0.123], ["C", 0.0, 0.3333, 0.123], ["Si", 0.1667, 0.6667, 0.164], ["Si", 0.3333, 0.0, 0.164], ["Si", 0.1667, 0.1667, 0.164], ["Si", 0.3333, 0.5, 0.164], ["Si", 0.5, 0.8333, 0.164], ["Si", 0.5, 0.3333, 0.164], ["Si", 0.6667, 0.6667, 0.164], ["Si", 0.8333, 0.0, 0.164], ["Si", 0.6667, 0.1667, 0.164], ["Si", 0.8333, 0.5, 0.164], ["Si", 0.0, 0.8333, 0.164], ["Si", 0.0, 0.3333, 0.164], ["C", 1.0, 0.5, 0.1775], ["C", 0.1667, 0.8333, 0.1775], ["C", 0.0, 0.0, 0.1775], ["C", 0.1667, 0.3333, 0.1775], ["C", 0.3333, 0.6667, 0.1775], ["C", 0.3333, 0.1667, 0.1775], ["C", 0.5, 0.5, 0.1775], ["C", 0.6667, 0.8333, 0.1775], ["C", 0.5, 1.0, 0.1775], ["C", 0.6667, 0.3333, 0.1775], ["C", 0.8333, 0.6667, 0.1775], ["C", 0.8333, 0.1667, 0.1775], ["Si", 1.0, 0.5, 0.2186], ["Si", 0.1667, 0.8333, 0.2186], ["Si", 0.0, 0.0, 0.2186], ["Si", 0.1667, 0.3333, 0.2186], ["Si", 0.3333, 0.6667, 0.2186], ["Si", 0.3333, 0.1667, 0.2186], ["Si", 0.5, 0.5, 0.2186], ["Si", 0.6667, 0.8333, 0.2186], ["Si", 0.5, 1.0, 0.2186], ["Si", 0.6667, 0.3333, 0.2186], ["Si", 0.8333, 0.6667, 0.2186], ["Si", 0.8333, 0.1667, 0.2186], ["C", 0.1667, 0.6667, 0.2323], ["C", 0.3333, 0.0, 0.2323], ["C", 0.1667, 0.1667, 0.2323], ["C", 0.3333, 0.5, 0.2323], ["C", 0.5, 0.8333, 0.2323], ["C", 0.5, 0.3333, 0.2323], ["C", 0.6667, 0.6667, 0.2323], ["C", 0.8333, 0.0, 0.2323], ["C", 0.6667, 0.1667, 0.2323], ["C", 0.8333, 0.5, 0.2323], ["C", 0.0, 0.8333, 0.2323], ["C", 0.0, 0.3333, 0.2323], ["H", 0.1667, 0.6667, 0.2556], ["H", 0.3333, 0.0, 0.2556], ["H", 0.1667, 0.1667, 0.2556], ["H", 0.3333, 0.5, 0.2556], ["H", 0.5, 0.8333, 0.2556], ["H", 0.5, 0.3333, 0.2556], ["H", 0.6667, 0.6667, 0.2556], ["H", 0.8333, 0.0, 0.2556], ["H", 0.6667, 0.1667, 0.2556], ["H", 0.8333, 0.5, 0.2556], ["H", 0.0, 0.8333, 0.2556], ["H", 0.0, 0.3333, 0.2556], ["O", 0.8378, 0.1602, 0.6281], ["O", 0.4351, 0.5553, 0.7365], ["O", 0.3789, 0.7864, 0.7476], ["Si", 0.1856, 0.5244, 0.6542], ["O", 0.8098, 0.616, 0.8772], ["O", 0.1541, 0.3974, 0.9055], ["O", 0.6883, 0.3173, 0.6277], ["Si", 0.4738, 0.3536, 0.9426], ["O", 0.9617, 0.3554, 0.7184], ["Si", 0.9747, 0.1571, 0.643], ["O", 0.6173, 0.4228, 0.6683], ["O", 0.7831, 0.951, 0.9238], ["Si", 0.9104, 0.0616, 0.9441], ["Si", 0.9785, 0.2154, 0.7117], ["O", 0.9705, 0.4574, 0.9653], ["O", 0.4481, 0.0677, 0.7553], ["O", 0.6094, 0.432, 0.8264], ["Si", 0.6352, 0.8042, 0.931], ["O", 0.3824, 0.9686, 0.8373], ["Si", 0.4786, 0.2066, 0.7756], ["O", 0.3393, 0.9968, 0.6737], ["O", 0.0043, 0.6694, 0.8307], ["O", 0.3656, 0.4713, 0.8286], ["P", 0.2606, 0.4238, 0.9316], ["O", 0.0262, 0.6048, 0.7731], ["Si", 0.0458, 0.2367, 0.8914], ["O", 0.3236, 0.7286, 0.9661], ["O", 0.6343, 0.7998, 0.9664], ["O", 0.667, 0.8465, 0.6314], ["O", 0.8008, 0.3159, 0.9151], ["O", 0.7957, 0.6666, 0.6784], ["Si", 0.4054, 0.8593, 0.9424], ["O", 0.2466, 0.4256, 0.6708], ["Si", 0.7003, 0.3421, 0.8238], ["O", 0.8683, 0.8131, 0.7269], ["O", 0.7887, 0.6399, 0.6305], ["O", 0.3293, 0.3281, 0.9238], ["O", 0.5697, 0.6445, 0.6694], ["O", 0.1441, 0.2561, 0.717], ["O", 0.963, 0.4901, 0.8743], ["O", 0.4291, 0.6456, 0.7867], ["O", 0.495, 0.0025, 0.6289], ["O", 0.5027, 0.8673, 0.674], ["O", 0.6939, 0.3563, 0.964], ["O", 0.5322, 0.5215, 0.8724], ["Si", 0.6594, 0.5607, 0.8956], ["Si", 0.2777, 0.9935, 0.8146], ["O", 0.0319, 0.8649, 0.9224], ["O", 0.1986, 0.1397, 0.6721], ["O", 0.6142, 0.2372, 0.7965], ["Si", 0.4888, 0.0053, 0.6638], ["O", 0.1208, 0.1839, 0.8663], ["P", 0.4913, 0.9094, 0.8296], ["O", 0.3744, 0.2542, 0.8547], ["O", 0.5024, 0.999, 0.9635], ["O", 0.3509, 0.1715, 0.6286], ["O", 0.8554, 0.1522, 0.9641], ["O", 0.1309, 0.5769, 0.6824], ["O", 0.6283, 0.9866, 0.8449], ["O", 0.3198, 0.644, 0.6336], ["Si", 0.475, 0.4279, 0.8434], ["Si", 0.4721, 0.7027, 0.7536], ["O", 0.4027, 0.7425, 0.8361], ["O", 0.2425, 0.8778, 0.7889], ["Si", 0.7794, 0.9003, 0.7236], ["O", 0.3912, 0.2026, 0.9624], ["O", 0.299, 0.8904, 0.9223], ["O", 0.6141, 0.1626, 0.6756], ["O", 0.6616, 0.684, 0.9158], ["P", 0.2262, 0.1275, 0.862], ["O", 0.5106, 0.8383, 0.9205], ["Si", 0.618, 0.8152, 0.6654], ["O", 0.0475, 0.4867, 0.6311], ["Si", 0.4978, 0.4451, 0.7313], ["O", 0.6983, 0.2859, 0.8579], ["O", 0.3446, 0.1491, 0.7989], ["O", 0.8666, 0.4127, 0.8154], ["O", 0.9421, 0.6056, 0.7156], ["O", 0.8346, 0.7016, 0.9676], ["O", 0.1658, 0.012, 0.8377], ["Si", 0.2518, 0.0468, 0.6521], ["O", 0.9082, 0.2261, 0.8759], ["O", 0.4793, 0.3367, 0.7582], ["O", 0.8728, 0.0729, 0.7307], ["O", 0.7421, 0.8984, 0.6894], ["O", 0.5982, 0.414, 0.9169], ["Si", 0.9697, 0.7383, 0.9466], ["O", 0.5162, 0.4845, 0.9655], ["Si", 0.8224, 0.6554, 0.7127], ["Si", 0.9755, 0.4916, 0.6993], ["O", 0.9809, 0.0155, 0.6306], ["O", 0.9858, 0.9992, 0.966], ["O", 0.853, 0.411, 0.6746], ["O", 0.6385, 0.8227, 0.7451], ["O", 0.5022, 0.9244, 0.7954], ["Si", 0.0177, 0.5612, 0.8049], ["O", 0.3682, 0.5762, 0.9332], ["O", 0.1594, 0.5371, 0.8151], ["O", 0.9568, 0.1776, 0.6767], ["O", 0.9045, 0.5858, 0.9293], ["O", 0.1107, 0.7876, 0.967], ["Si", 0.2519, 0.296, 0.6893], ["O", 0.1093, 0.772, 0.8793], ["O", 0.1224, 0.2897, 0.6282], ["O", 0.6701, 0.5358, 0.727], ["O", 0.4082, 0.3481, 0.7038], ["O", 0.1627, 0.8981, 0.6315], ["O", 0.2412, 0.0562, 0.8897], ["P", 0.6627, 0.5769, 0.6551], ["Si", 0.1725, 0.8914, 0.9039], ["Si", 0.3297, 0.5942, 0.8156], ["O", 0.5302, 0.502, 0.6298], ["Si", 0.8383, 0.423, 0.9426], ["O", 0.1737, 0.3544, 0.961], ["Si", 0.8338, 0.3267, 0.8798], ["Si", 0.6936, 0.3246, 0.6622], ["O", 0.0301, 0.1442, 0.9195], ["Si", 0.9662, 0.6374, 0.8647], ["Si", 0.3853, 0.9073, 0.7695]]}, "definitions": "The barrier for holes is the channel's valence edge less the insulator's, and that for electrons is the insulator's conduction edge less the channel's. By our own rule, the glass's valence edge passes over one filled level for every 20 anions, which in oxides usually puts it 0.2 to 0.7 eV under the highest, and with nitrogen can put it further. Its conduction edge passes over up to as many empty levels that are spread over fewer than ten atoms.", "run_times": ["r²SCAN and HSE06 on the channel's crystal (8 atoms): 8 s on 16 vCPUs (Intel Xeon).", "melt, quench and vibrations of the glass with PET-MAD, 6 runs (116 atoms): 1,612 to 3,331 s each on 4 vCPUs (AMD EPYC, Intel Xeon).", "r²SCAN relaxation of the glass in the DFT code, 6 runs (116 atoms): 200 to 483 s each on 16 vCPUs (AMD EPYC).", "levels of the glass in the DFT code, once with HSE06 and twice with dielectric-dependent PBE0, 6 runs (116 atoms): 255 to 432 s each on 16 vCPUs (AMD EPYC, Intel Xeon).", "melt and quench of the insulator on the channel with PET-MAD, 10 runs (287 atoms): 837 to 2,538 s each on 16 vCPUs (AMD EPYC, Intel Xeon).", "r²SCAN relaxation of the stack in the DFT code, 10 runs (383 atoms): 173 to 317 s each on 16 vCPUs (AMD EPYC)."]}